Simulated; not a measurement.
{"formula": "YOF", "space_group": "R-3m", "property": "quasiparticle band gap", "method": {"name": "G₀W₀ from r²SCAN, without phonons or spin–orbit coupling, but for the values that name the coupling", "program": "dft", "known_error": "In our tests on 11 crystals to which it gave over 7 eV, G₀W₀ from r²SCAN missed the measured band gap by 0.45 eV on average and by up to 0.9, and was too wide in all five oxides and too narrow in three of four fluorides."}, "notes": ["For the gap with spin–orbit coupling, each band edge is moved as the coupling moves it in r²SCAN.", "Excitons absorb light below this gap: by some tens of meV in a covalent semiconductor, by up to several tenths of an eV in an oxide, and by 1 to 4 eV where molecular ions or separate groups, such as NO₂⁻ or VO₄³⁻, hold them.", "The DFT code gives the quasiparticle levels, and our own scripts extrapolate them in plane waves and k-points and interpolate them onto a denser mesh of k-points.", "Coordinates of k are in the reciprocal axes of the conventional cell."], "values": {"band_gap_eV": 7.62, "gap_type": "direct", "valence_top_at": "near k = (0.33, 0.33, 0)", "conduction_bottom_at": "near k = (0.33, 0.33, 0)", "least_direct_gap_eV": 7.62, "numerical_error_eV": 0.09, "quasiparticle_weight_at_valence_top": 0.79, "quasiparticle_weight_at_conduction_bottom": 0.84, "gap_between_the_same_states_in_r²SCAN_eV": 5.49, "gap_between_the_same_states_with_bare_exchange_eV": 15.4, "band_gap_with_spin_orbit_eV": 7.62, "least_direct_gap_with_spin_orbit_eV": 7.62}, "measured": ["Measured: band gap 7.2 eV (powder)."], "structure": {"cell": {"a": 3.797, "c": 18.904}, "sites": [["Y", "6c", 0, 0, 0.2415], ["O", "6c", 0, 0, 0.1213], ["F", "6c", 0, 0, 0.3695]], "relaxed_in": "r²SCAN", "starting_structure": "a measured one from the Crystallography Open Database"}, "ground_state": {"method": "r²SCAN", "program": "dft", "energy_above_hull_meV_per_atom": 0, "band_gap_eV": 5.49, "magnetic_order": "none"}, "notes_on_the_results": {"notes": ["On 128 k-points, with the screening and the empty bands cut off at 100 eV, G₀W₀'s gap is an unconverged 7.22 eV. Extrapolating the mesh, from 32 and 128 points, changes that by 0.00 eV. Extrapolating the basis, by runs with harder PAW files and cutoffs of up to 400 eV on a coarser mesh, and by a remainder that is fitted to higher cutoffs in small cells, changes it by +0.41 eV. An edge lies between the mesh's points, where the correction is interpolated. The numerical error is about ±0.09 eV, mostly from the basis.", "Spin–orbit coupling changes r²SCAN's gap by under 0.02 eV."]}, "run_times": {"this_property": ["G₀W₀@r²SCAN quasiparticle energies with their ground state, 6 runs (6 atoms): from 9 s (4 k-points, 203 bands, 100 eV screening cutoff) to 5.6 min (128 k-points, 203 bands, 100 eV screening cutoff) on 4 vCPUs, summing to 11 min.", "r²SCAN single point with band energies, 2 runs (6 atoms, 108 k-points): 2 s (bands at 12 k-points) and 3 s (bands at 5 k-points) on 4 vCPUs.", "r²SCAN+SOC single point with band energies (6 atoms, 108 k-points, with a search for the band edges): 17 s on 16 vCPUs (AMD EPYC).", "Together these used 49 vCPU-minutes."]}}